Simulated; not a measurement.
{"formula": "C10H18AgN3O6", "space_group": "P-1", "property": "effective masses", "method": {"name": "r²SCAN+rVV10 without spin–orbit coupling or phonons, as the bare bands' conductivity masses, averaged over each edge's carriers at 300 K", "program": "The DFT code and BoltzTraP2 26.3.1"}, "notes": ["A carrier's mass is the harmonic mean over directions.", "The distance to the next band is the least at one k-point, among the states within 0.1 eV of the edge.", "A density-of-states mass gives the effective density of states at 300 K, and can lie under the conductivity mass where a band isn't parabolic.", "Values are capped at 50 mₑ. A heavier mass is only rough, and the interpolation's noise can make it far too light.", "Coordinates of k are in the reciprocal axes of the conventional cell.", "The remaining notes are on the crystal's structure and ground state.", "r²SCAN+rVV10 puts Cu's and Ag's filled d levels too high, so such a compound's gap is typically 0.6 to 1.1 eV too narrow, and can close."], "caution": "Some of these results are doubtful; see the notes after them.", "values": {"electron_mass_mₑ": 41, "electron_masses_by_direction_mₑ": {"at 10° from c": 23, "at 12° from [1−10]": "over 50", "at 27° from [110]": "over 50"}, "electron_density_of_states_mass_mₑ": 12, "effective_density_of_conduction_states_at_300_K_per_cm3": 1.1e+21, "conduction_bottom_at": "zone-boundary point k = (0, 0.5, 0)", "distance_to_the_next_conduction_band_eV": 0.04, "hole_mass_mₑ": 5.5, "hole_masses_by_direction_mₑ": {"along a": 2.0, "at 17° from the normal to the ab plane": 22, "at 17° from b": "over 50"}, "hole_density_of_states_mass_mₑ": 6.6, "effective_density_of_valence_states_at_300_K_per_cm3": 4.3e+20, "valence_top_at": "zone-boundary point k = (0, 0.5, 0)", "distance_to_the_next_valence_band_eV": 0.01}, "structure": {"cell": {"a": 7.418, "b": 8.347, "c": 11.6, "alpha": 69.39, "beta": 79.29, "gamma": 86.1}, "sites": [["Ag", "2i", 0.1775, 0.413, 0.2999], ["C", "2i", 0.0986, 0.2447, 0.9563], ["C", "2i", 0.0628, 0.1143, 0.8065], ["C", "2i", 0.119, 0.8301, 0.1869], ["C", "2i", 0.086, 0.7062, 0.0354], ["C", "2i", 0.2207, 0.294, 0.0295], ["C", "2i", 0.171, 0.1528, 0.878], ["C", "2i", 0.1971, 0.7418, 0.1068], ["C", "2i", 0.2079, 0.671, 0.7211], ["C", "2i", 0.4121, 0.7137, 0.6837], ["C", "2i", 0.5396, 0.185, 0.2405], ["O", "2i", 0.1558, 0.2668, 0.1427], ["O", "2i", 0.1517, 0.9017, 0.3572], ["O", "2i", 0.2144, 0.0769, 0.5196], ["O", "2i", 0.3718, 0.3595, 0.9691], ["O", "2i", 0.3927, 0.8246, 0.252], ["O", "2i", 0.3644, 0.3295, 0.577], ["N", "2i", 0.1254, 0.6064, 0.6394], ["N", "2i", 0.2272, 0.8555, 0.2684], ["N", "2i", 0.4718, 0.4426, 0.2967], ["H", "2i", 0.086, 0.077, 0.5563], ["H", "2i", 0.1159, 0.0415, 0.7469], ["H", "2i", 0.1306, 0.7839, 0.7275], ["H", "2i", 0.2219, 0.0339, 0.4514], ["H", "2i", 0.1432, 0.6378, -0.0268], ["H", "2i", 0.1518, 0.6905, 0.55], ["H", "2i", 0.1837, 0.5746, 0.8146], ["H", "2i", 0.187, 0.4944, 0.6357], ["H", "2i", 0.3133, 0.1129, 0.8736], ["H", "2i", 0.3946, 0.1515, 0.2657], ["H", "2i", 0.3414, 0.7079, 0.0972], ["H", "2i", 0.3132, 0.2528, 0.5446], ["H", "2i", 0.5237, 0.5296, 0.2108], ["H", "2i", 0.4832, 0.4925, 0.3634], ["H", "2i", 0.3796, 0.9323, 0.7433], ["H", "2i", 0.4437, 0.2566, 0.6317], ["H", "2i", 0.5622, 0.2606, 0.1408], ["H", "2i", 0.4418, 0.7903, 0.5841]], "relaxed_in": "r²SCAN+rVV10", "starting_structure": "a measured one from the Crystallography Open Database"}, "ground_state": {"method": "r²SCAN+rVV10", "program": "dft", "energy_above_hull_meV_per_atom": 253, "magnetic_order": "none"}, "notes_on_the_results": {"notes": ["Electrons, whose edge lies at the zone-boundary point k = (0, 0.5, 0): 23.1 mₑ at 10° from c, 60 at 12° from [1−10] and 76 at 27° from [110], with a harmonic mean of 41.0. Their density-of-states mass, with all bands and valleys, is 12.1 mₑ. At the edge's own wavevector, the next band lies 0.12 eV higher. Among the states within 0.1 eV of the edge, that vertical distance falls to about 0.04 eV.", "Holes, whose edge lies at the zone-boundary point k = (0, 0.5, 0): 2.05 mₑ along a, 22.4 at 17° from the normal to the ab plane and 55 at 17° from b, with a harmonic mean of 5.46. Their density-of-states mass, with all bands and valleys, is 6.64 mₑ. At the edge's own wavevector, the next band lies 0.09 eV lower. Among the states within 0.1 eV of the edge, that vertical distance falls to about 0.01 eV.", "The gap of these bands, 1.04 eV, is well under HSE06's with spin–orbit coupling, 2.00, so their edges may be other states than the real ones, or have other shapes.", "The remaining notes are on the crystal's structure and ground state.", "The crystal's relaxation moved far from the starting structure.", "Its volume ends 8% smaller and its cell's c ends 17% shorter than in the measured structure from which it began. The calculation leaves out thermal and zero-point expansion."], "on_the_method": {"known_error": "We have no test on bands as narrow as its electrons' and holes', whose masses depend strongly on the functional, and whose real carriers often hop as small polarons."}}, "run_times": {"this_property": ["r²SCAN+rVV10 single point with band energies, 4 runs (76 atoms, 18 k-points): from 20 s (bands at 51 k-points) to 83 s (bands at 320 k-points) on 16 vCPUs (AMD EPYC), summing to 3.8 min.", "BoltzTraP2, band interpolation and Boltzmann transport (76 atoms, 4 bands, 315 irreducible k-points): 2 s on 4 vCPUs (AMD EPYC).", "Together these used 61 vCPU-minutes."]}}